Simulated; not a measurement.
{"material": "amorphous Hf₅₈Ge₃₀Si₁₂ oxide", "nominal_atomic_percent": {"Ge": 10.0, "Hf": 19.33, "O": 66.67, "Si": 4.0}, "how_its_cells_were_made": "The learned potential PET-MAD-S 1.6 cooled 6 melts of about 100 atoms (starting temperature 3800 to 4400 K) at 83 to 98 K/ps, with its pressure corrected to DFT's, to 45% of their starting temperature, and then to 300 K in a few ps. VASP, in r²SCAN+rVV10 without spin, then relaxed each glass's atoms and volume at 0 K. Springs kept the hot anions from pairing. So fast a quench leaves more disorder than a real glass has, and the composition may really crystallise or unmix.", "cell": "Number 3 of 6. One cell's values scatter about the glass's.", "atoms_in_the_cell": {"Ge": 10, "Hf": 20, "O": 68, "Si": 4}, "structure": {"method": "A learned potential's quench, last relaxed in r²SCAN+rVV10 by our DFT code.", "cubic_cell_side_angstrom": 10.993, "positions_angstrom": {"Ge": [[8.78, 2.02, 6.08], [0.45, 7.72, 5.87], [5.09, 1.26, 2.46], [0.67, 9.5, 0.51], [7.63, 9.1, 6.93], [5.61, 4.21, 2.77], [6.49, 5.87, 9.03], [5.18, 7.98, 5.21], [1.14, 4.08, 8.36], [8.58, 3.99, 2.15]], "Hf": [[0.07, 4.34, 4.78], [9.4, 1.22, 0.4], [2.98, 2.87, 4.53], [1.96, 7.75, 8.85], [3.29, 0.23, 10.43], [8.7, 3.55, 9.39], [3.72, 2.01, 7.74], [5.14, 8.34, 8.84], [9.67, 6.26, 7.83], [6.67, 0.97, 8.74], [2.64, 6.1, 3.97], [4.24, 6.56, 0.78], [3.77, 5.11, 6.94], [1.83, 3.53, 1.21], [4.79, 3.37, 10.47], [0.75, 0.52, 5.45], [6.38, 10.04, 0.71], [7.13, 7.36, 2.23], [10.34, 6.63, 2.39], [3.47, 10.28, 6.54]], "O": [[0.92, 2.5, 4.86], [5.21, 6.21, 7.88], [0.9, 6.82, 10.21], [6.36, 7.67, 4.01], [8.54, 7.7, 7.25], [5.92, 8.53, 6.81], [6.79, 2.96, 9.7], [4.73, 1.78, 4.02], [0.22, 8.17, 1.5], [5.41, 2.84, 1.56], [4.05, 3.84, 8.67], [6.66, 0.32, 2.58], [10.44, 4.27, 7.93], [5.21, 0.59, 7.27], [1.81, 4.23, 3.12], [4.59, 0.15, 1.22], [4.83, 1.5, 9.61], [2.19, 4.69, 5.53], [0.8, 0.11, 3.5], [9.68, 5.57, 9.94], [4.33, 6.45, 5.38], [10.51, 6.11, 5.99], [2.82, 1.13, 5.84], [0.26, 7.77, 7.69], [4.23, 9.38, 4.92], [7.91, 2.2, 7.61], [9.08, 10.54, 3.36], [5.49, 8.15, 1.13], [5.72, 5.23, 10.45], [8.74, 1.9, 2.36], [2.88, 0.26, 8.49], [3.46, 8.58, 7.72], [7.85, 8.97, 1.34], [2.58, 1.9, 2.55], [8.96, 7.81, 3.43], [5.74, 5.75, 1.97], [7.92, 9.56, 5.3], [9.99, 0.78, 6.24], [7.22, 3.9, 3.3], [2.08, 5.6, 8.06], [10.29, 10.48, 0.22], [8.47, 5.86, 1.72], [10.52, 9.02, 5.09], [9.42, 3.54, 5.59], [9.76, 1.93, 9.64], [9.95, 4.46, 3.12], [3.46, 4.61, 0.64], [8.83, 3.44, 0.48], [0.34, 1.89, 1.37], [7.5, 0.46, 10.73], [7.7, 1.41, 4.82], [1.87, 10.72, 1.16], [7.54, 10.22, 8.2], [7.87, 5.15, 8.2], [4.24, 3.32, 6.21], [3.75, 7.35, 9.96], [6.83, 7.52, 9.51], [3.07, 6.96, 2.26], [1.77, 9.37, 10.11], [0.58, 6.32, 3.82], [2.08, 7.47, 5.44], [0.34, 5.22, 1.18], [2.89, 2.17, 10.92], [0.97, 4.11, 10.15], [4.2, 4.43, 3.71], [1.55, 9.95, 6.36], [5.11, 9.97, 9.99], [1.76, 2.65, 7.72]], "Si": [[9.12, 9.19, 4.27], [8.06, 0.82, 3.38], [0.15, 5.49, 10.61], [1.34, 0.88, 2.22]]}}, "density": {"method": "The volume that VASP's r²SCAN+rVV10 gave after the learned potential's quench.", "known_error": "It was 4% from the measured density (root mean square) in 45 oxide glasses and dense films.", "g_per_cm3": 6.87}, "thermal_conductivity": {"method": "Calculated by the harmonic theory of Allen and Feldman, in r²SCAN+rVV10 without spin, by our plane-wave PAW DFT code. That relaxed the cell's atoms again at its volume, to 0.003 eV/Å, and found its force constants by perturbation theory, at 500 eV and Γ. They were interpolated to 4×4×4 wavevectors, with the long-ranged forces of the Born charges. A mode's diffusivity sums its couplings to the others by the heat flux, and we gave that sum's delta function a Gaussian's standard deviation of 1.2 meV, which is four spacings of the lower half of the modes. The modes have Bose–Einstein statistics, and the structure is frozen at every temperature. Anharmonicity, the long free paths of sound waves, any electrons' heat and a film's interfaces are left out.", "known_error": "It usually reads low, and it failed its check on films. For about 55 bulk oxide glasses at room temperature, it gave a median 0.8 of the measured value, and 0.65 to 1.1 for eight in ten. About a quarter of those were measured as diffusivities, which we multiplied by our own heat capacities. For 19 oxide and nitride films the median was 0.8 too, but that range was 0.5 to 1.6, and it predicted the changes between one laboratory's films no better than assuming none. In–Zn and In–Ga–Zn oxides read 0.45 to 0.75, and no oxide of Hf or Zr could be checked. Other temperatures are nearly unchecked, and the cold values can be much lower still, as Si₃N₄'s was at 100 K.", "cautions": ["Some of these results are doubtful; see the notes after them."], "at_300_k_w_per_m_k": 0.668, "along_x_y_and_z_at_300_k_w_per_m_k": [0.625, 0.706, 0.673], "by_temperature_w_per_m_k": {"100 K": 0.35, "150 K": 0.47, "200 K": 0.558, "250 K": 0.621, "300 K": 0.668, "400 K": 0.728, "500 K": 0.762, "600 K": 0.783}, "notes_on_the_results": {"cautions": ["In this cell, some interpolated modes away from Γ are imaginary, and are left out."]}}, "dielectric_response": {"method": "Perturbation theory in r²SCAN+rVV10 by our DFT code, on a shifted 2×2×2 mesh, with the ions' part from the harmonic modes at Γ. One soft mode can dominate that part in a cell.", "known_error": "These weren't themselves checked against measurements. In 356 oxide cells both constants were a median 2% above those of a method in VASP, whose static constant erred by about 25% against measured oxides. That one was 1.6 to 1.8 times too high for five of nine films with much La or Zr, and only 0.4 to 0.6 of the four highest measured constants, those of Nb₂O₅, SrTa₂O₆, LaLuO₃ and a bismuth borate.", "electronic_dielectric_constant": 3.61, "static_dielectric_constant": 13.5, "mean_born_charges_e": {"Ge": 3.65, "Hf": 4.81, "O": -2.15, "Si": 3.42}}, "run_times": ["r²SCAN+rVV10 relaxation, perturbation theory with a field and Allen–Feldman sums in our DFT code (102 atoms): 1,008 s on 16 vCPUs (AMD EPYC)."]}